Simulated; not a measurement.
{"step": "SiH4* + I* → SiH3* + HI*", "face": "HfSi(210)", "about": "Part of a network of reactions for the thermal atomic layer deposition of HfSi on itself. The slab was cut from the crystal at rev-vdW-DF2's lattice (a = 6.878, b = 3.778, c = 5.234 Å), and is 6.0 Å thick, with its lowest 42% of atoms held and Si outermost. In rev-vdW-DF2 it had the lowest surface energy of 39 endings of 9 low-index faces that aren't polar, each in its smallest cell, at chemical potentials midway between those of the film's equilibria with its two neighbouring solids. In rev-vdW-DF2's tests of this slab with Cl, CO and an adatom, a finer k-mesh than the energies' moved an energy of adsorption by up to 0.004 eV (0.2%), a wider cell (where the site was the same) by 0.009 eV (0.5%), and more held layers by 0.07 eV (4.1%), where the percentages are of those energies' mean size.", "method": "Plane-wave PAW DFT in our DFT code. rev-vdW-DF2 made the structures and vibrations, from starts that learned potentials proposed, and r²SCAN+rVV10, optB88-vdW and RPBE are single points on those structures. optB88-vdW is close kin to rev-vdW-DF2, so their agreement shows little, and RPBE has no dispersion, so it binds large fragments too weakly. A star marks what is adsorbed. Each fragment is alone in its cell on a clean face, where a film that grows is crowded and rough. Energies are electronic, with no zero-point energy unless they say so. The slab is Hf24Si24, with its lowest 20 atoms held, in a cell of 1.07 nm² by 22.5 Å, with a dipole correction. Its k-mesh is 2×2 shifted for structures and 3×3 for energies, which are extrapolated from a Gaussian smearing of 0.2 eV. Each energy had a search for lower electronic states. rev-vdW-DF2's also tested for a magnet, and the other methods have spin only where it found one. Reactants and products are each at their lowest found, and apart, from runs that aren't among those timed here. For a metal complex that any cycle doses, a whole silane, H2, O2, O3 and N2O, that is only among the forms in which it lands from the gas.", "search": "The learned potential PET-MAD began 36 scans and 80 guesses with the bonds half made, and refined the lowest.", "known_errors": ["Against 9 binding energies of H, O and small molecules on Ru, Rh and Ir, derived from measurements, the mean absolute error was 0.33 eV (29% of the mean size) in rev-vdW-DF2, 0.49 (43%) in r²SCAN+rVV10, 0.33 (29%) in optB88-vdW and 0.29 (25%) in RPBE. In rev-vdW-DF2, all of them were too strong. RPBE's error is mostly that of NH₃ and two alkanes, which it binds too weakly or not at all. In rev-vdW-DF2, 7 differences between them of over 0.2 eV (0.61 on average) were 25% off, and 100% had the right sign. So rev-vdW-DF2 missed our pass mark (0.2 eV and 25%, with differences under 50% off and 85% right in sign). Trends between faces are barely tested. No measured case had a halogen, a precursor or a large ligand, or was on Mo or a compound.", "A random 162 steps were searched again on PET-MAD alone, about three times as hard and from another seed. In rev-vdW-DF2 its top was over 0.1 eV lower (about 14% of a typical barrier) in 24, and that much higher in 11. Only 10 of the lower ones were converged saddles that lead to the products, and those were at most 0.5 eV lower.", "As a test of the program alone, VASP made r²SCAN+rVV10 single points on the same structures for 1099 steps of smaller fragments without spin. Its barriers differed from our DFT code's by a mean 0.004 eV (0.6% of their mean size), and by at most 0.03."], "outcome": "Its barrier is unknown, which doesn't show that the step is slow. The search with the potential found no path from these reactants to these products.", "reaction_energy_eV": {"rev-vdW-DF2": 1.27, "r²SCAN+rVV10": 1.34, "optB88-vdW": 1.38, "RPBE": 1.32, "range": "0.11 eV, 8% of their mean size (0.11 eV without RPBE)", "signs": "agree"}, "run_times": ["a search for a fragment's poses with the learned potential PET-MAD (53 atoms): 121 s on 16 vCPUs (Intel Xeon).", "a search for a step's saddles with the learned potential PET-MAD (54 atoms): 617 s on 16 vCPUs (Intel Xeon)."]}